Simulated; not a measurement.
{"fragment": "CH3C(O)2CHC(CH3)O", "formula": "C5H7O3", "face": "Ru(10-11)", "about": "Part of a network of reactions for the thermal atomic layer deposition of Ru on itself. The slab was cut from the crystal at rev-vdW-DF2's lattice (a = 2.711, c = 4.276 Å), and is 6.5 Å thick, with its lowest 50% of atoms held. In rev-vdW-DF2 its surface energy is 10% above that of the lowest face that was tried, (0001). In rev-vdW-DF2's tests of this slab with Cl, CO and an adatom, a finer k-mesh than the energies' moved an energy of adsorption by up to 0.02 eV (1.0%), a wider cell (where the site was the same) by 0.008 eV (0.4%), and more held layers by 0.09 eV (4.8%), where the percentages are of those energies' mean size.", "method": "Plane-wave PAW DFT. rev-vdW-DF2 made the structures and vibrations, from starts that learned potentials proposed, and r²SCAN+rVV10, optB88-vdW and RPBE are single points on those structures. optB88-vdW is close kin to rev-vdW-DF2, so their agreement shows little, and RPBE has no dispersion, so it binds large fragments too weakly. A star marks what is adsorbed. Each fragment is alone in its cell on a clean face, where a film that grows is crowded and rough. Energies are electronic, with no zero-point energy unless they say so. The slab is Ru56, with its lowest 28 atoms held, in a cell of 0.93 nm² by 25 Å, with a dipole correction. Its k-mesh is 2×2 shifted for structures and 3×3 for energies, which are extrapolated from a Gaussian smearing of 0.2 eV. Each energy had a search for lower electronic states. rev-vdW-DF2's also tested for a magnet, and the other methods have spin only where it found one. Free molecules and solids were relaxed in rev-vdW-DF2 too, in cells and meshes of their own, and each method has one cutoff for them and the slab. Atoms count as bonded within 1.22 times the sum of their covalent radii plus 0.1 Å, and hollows of different stacking aren't told apart. Wavenumbers are with the slab held still, so by the reduced mass the stretch of a bond to one of its atoms is too low, by up to about half where that atom is much the lighter.", "search": "The learned potential PET-MAD relaxed 112 starts, which were made by docking it at random sites. It then tried 96 changes to the lowest. Another learned potential relaxed 144 more starts. DFT relaxed 5 of the proposed structures.", "known_errors": ["Against 9 binding energies of H, O and small molecules on Ru, Rh and Ir, derived from measurements, the mean absolute error was 0.33 eV (29% of the mean size) in rev-vdW-DF2, 0.49 (43%) in r²SCAN+rVV10, 0.33 (29%) in optB88-vdW and 0.29 (25%) in RPBE. In rev-vdW-DF2, all of them were too strong. RPBE's error is mostly that of NH₃ and two alkanes, which it binds too weakly or not at all. In rev-vdW-DF2, 7 differences between them of over 0.2 eV (0.61 on average) were 25% off, and 100% had the right sign. So rev-vdW-DF2 missed our pass mark (0.2 eV and 25%, with differences under 50% off and 85% right in sign). Trends between faces are barely tested. No measured case had a halogen, a precursor or a large ligand, or was on Mo or a compound.", "A random 75 early fragments were searched again, about three times as hard and from another seed. In rev-vdW-DF2 that found a state over 0.1 eV lower (3% of a mean formation energy) in 6 of them, by at most 0.8 eV. The larger ones among them had had about 50 to 65 starts on PET-MAD, where later ones have 112."], "first_starts_that_became_something_else_on_PET-MAD": {"acac* + O*": 31, "CH3C(O)CH(O)C(CH3)O*": 3, "CH3C(O)CHOC(CH3)O*": 2, "cyclo[C(CH3)(O)CH(C(CH3)(O))O]*": 1, "others": 3}, "formation_energy_eV": {"reaction": "5 CH4(g) + 3 H2O(g) → CH3C(O)2CHC(CH3)O* + 9.5 H2(g)", "rev-vdW-DF2": 3.27, "r²SCAN+rVV10": 3.57, "optB88-vdW": 3.14, "RPBE": 6.33, "range": "3.19 eV, 78% of their mean size (0.43 eV without RPBE)", "signs": "agree"}, "in_rev-vdW-DF2": {"bonded": "C to 1 Ru (×2); O to 2 Ru (×3)", "bonds_to_the_slab_Å": {"C5–Ru(s)": [2.15], "O6–Ru(s)": [2.12, 2.15], "C7–Ru(s)": [2.15], "O14–Ru(s)": [2.0, 2.19], "O15–Ru(s)": [2.06, 2.18]}, "own_bonds_Å": {"C1–C5": 1.51, "C5–O6": 1.37, "C5–C7": 1.49, "C7–C9": 1.54, "C9–C10": 1.52, "C9–O14": 1.45, "C9–O15": 1.44}, "bader_charge_e": -1.54, "bader_charges_e": {"C1": 0.02, "C5": 0.44, "O6": -0.99, "C7": -0.15, "C9": 0.86, "C10": 0.03, "O14": -0.95, "O15": -0.96}, "work_function_eV": {"clean": 5.2, "with_it": 4.47}, "d_band_centre_of_the_bonded_atoms_when_clean_eV": -1.38, "largest_move_of_a_slab_atom_Å": 0.22, "wavenumbers_cm-1": "122 138 146 184 201 228 247 266 294 314 339 365 404 472 510 528 546 604 654 741 783 817 877 916 955 998 1038 1071 1139 1160 1182 1251 1341 1347 1417 1420 1433 1435 2909 2919 2964 2993 3032 3032 3064", "poses_and_their_eV_above_it_on_the_structures_mesh": [["C to 1 Ru (×2); O to 1 Ru; O to 2 Ru (×2)", -0.01], ["C to 1 Ru (×2); O to 2 Ru (×3)", 0.0], ["C to 1 Ru (×2); O to 2 Ru (×2); O to 1 Ru", 0.03], ["O to 1 Ru (×2); C to 1 Ru; O to 2 Ru", 0.18], ["C to 1 Ru (×2); O to 2 Ru (×3)", 0.26]], "structure_Å": "C1 0.00 0.00 3.05; H2 1.06 0.25 2.91; H3 -0.11 -0.45 4.05; H4 -0.59 0.92 3.01; C5 -0.44 -0.98 1.99; O6 0.53 -1.90 1.69; C7 -1.86 -1.42 1.80; H8 -2.04 -2.40 2.30; C9 -2.96 -0.42 2.18; C10 -3.22 -0.24 3.67; H11 -3.51 -1.21 4.11; H12 -2.33 0.13 4.18; H13 -4.04 0.47 3.80; O14 -4.25 -0.82 1.62; O15 -2.75 0.86 1.56; Ru(s) 0.44 -0.52 0.08; Ru(s) 0.39 -3.30 0.06; Ru(s) -1.86 -1.90 -0.29; Ru(s) -4.46 0.85 0.21; Ru(s) -4.49 -2.03 0.04; Ru(s) -1.84 0.82 -0.29"}, "run_times": ["a search for a fragment's poses with the learned potential PET-MAD (71 atoms): 432 s on 16 vCPUs (AMD EPYC).", "relaxations with a learned potential, and not DFT (71 atoms): 32 s on one shared H100.", "rev-vdW-DF2 relaxation of a slab, 6 runs (56 to 71 atoms): 27 to 275 s each on 16 vCPUs (AMD EPYC, Intel Xeon).", "rev-vdW-DF2 single point on a slab, with a search for lower electronic states, 4 runs (56 to 71 atoms): 19 to 386 s each on 16 vCPUs (AMD EPYC).", "r²SCAN+rVV10 single point on a slab, with a search for lower electronic states, 2 runs (56 to 71 atoms): 107 to 275 s each on 16 vCPUs (AMD EPYC, Intel Xeon).", "optB88-vdW single point on a slab, with a search for lower electronic states, 2 runs (56 to 71 atoms): 49 to 68 s each on 16 vCPUs (AMD EPYC, Intel Xeon).", "RPBE single point on a slab, with a search for lower electronic states, 2 runs (56 to 71 atoms): 29 to 41 s each on 16 vCPUs (AMD EPYC).", "rev-vdW-DF2 force constants of an adsorbate by finite differences in the DFT code, 3 runs (71 atoms): 352 to 633 s each on 16 vCPUs (AMD EPYC)."]}